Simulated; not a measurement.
{"property": "core-level binding energies and their shifts (XPS)", "surface": "bare cubic TaN(100), distorted", "species": "pyridine (pyridine), adsorbed whole. Its N is bonded to 1 Ta of the surface; 5 of its C are each bonded to 1 Ta of the surface.", "series": ["Core levels after adsorption of aromatic rings on bare cubic TaN(100), distorted, changing the ring", "Core levels after adsorption of pyridine on the bare (100) faces of cubic nitrides and carbides, changing the compound"], "slab": "The slab was cut from the bulk crystal, with 3 atomic layers. The lowest is held at the bulk's places. The best arrangements from annealing with the learned potential PET-MAD-S were at most 0.01 eV lower in DFT. Here its cell has 48 Ta, 49 N, 5 C and 5 H in all, on 1.54 nm², which makes 0.65 of the added species per nm². Real cubic TaN has vacancies. This perfect, thin slab distorts, which lifts one top N in four and lowers the energy by about 0.17 eV for each top Ta. That pattern is this cell's, not a measured one, and an adsorbate can change it. The clean face is metastable, as a rearranged form of a slab of 64 atoms lies about 0.9 eV lower in r²SCAN+rVV10.", "definition": "A binding energy is the energy that takes one electron out of that atom's core shell, with the other electrons relaxed and the nuclei held, as in the main line of an X-ray photoelectron spectrum (XPS). It counts from the Fermi level. For a shift from a gas, the clean face's work function is added. A shift is this line less the other, so that a positive one is a higher binding energy. Its initial-state part is the change in the depth of the shell's Kohn–Sham level without a hole, and its final-state part is the rest, which is negative where the hole is better screened. Satellites, multiplets and vibrations are left out.", "method": "Plane-wave PAW DFT in VASP 6.6.1, in r²SCAN, RPBE and PBEsol, all on that one structure, with a cutoff of 450 eV, real-space projectors, Gaussian smearing of 0.15 eV, a Γ-centred 3×3 mesh, and the Coulomb kernel cut off across the vacuum. The PAW files are Ta_pv, N_GW, C and H. Each energy is the difference of two self-consistent total energies, with and without the hole (ΔSCF). The hole is spherical and has no spin, and the rest of the core is frozen. The runs have no spin. The electron goes to the Fermi level. Our own classical correction, for a charge and its mirror image with the calculated dipole, takes out the repulsion of the hole's periodic images. Charges are Bader's, from critic2, and count the hole's own. They're only a rough guide to a shift, since a hole makes its atom's basin swell, and the border between two atoms of one element moves easily. So a species' gain of Bader electrons overstates what the hole draws from the slab, most of all where its atom is bonded to the surface. A bond here is a distance within about 0.4 Å of the sum of two covalent radii.", "scale": "The calculation gives only differences, so each functional is made to match one measured line of each element, which no shift depends on: N 1s at 405.52 eV in NH3 gas (as given by Jana and Herbert, 2023); C 1s at 290.84 eV in CH4 gas (as given by Wang and Chong, 2025); Ta 4f7/2 at 21.6 eV from the Fermi level in tantalum (as given by the X-Ray Data Booklet).", "known_errors": "Our lab check was on faces of metals, clean and with atoms or small molecules. r²SCAN missed 19 measured shifts of the substrate's own top atoms by 0.07 eV on average, or 20% of their mean size (RPBE by 0.06 eV and PBEsol by 0.06 eV), and by 0.1 at most, and had the right sign in 15 of the 15 of 0.2 eV or more. It missed 34 binding energies by 0.20 eV on average, or 0.05% (RPBE by 0.26 eV and PBEsol by 0.27 eV), and by 0.7 at most. In a change of those from one species or surface to another it missed by 0.29 eV, or 23% of the changes' mean size. That met our own marks. It had no case like this one, with such a species on this sort of substrate, so these values' errors may be larger. The scale of Ta is set in a metallic crystal, and carries over to other materials less well. On such scales r²SCAN's binding energies of gases were off from measurements by -0.1 to +0.1 eV for Sn, -1.2 to -0.3 eV for Ti, -1.1 to -0.3 eV for Cr, +0.3 to +0.4 eV for Fe and +0.2 to +0.9 eV for Co (at most 0.3%), and no other element was tested. A distance between such a line and another element's has that error too, and shifts between like compounds should be surer. On the molecules by which we chose the PAW files, r²SCAN's shifts differed on average from those of all-electron PySCF, whose whole core relaxes, by 0.04 eV for N (1%; 8 molecules; 0.02 eV in the final-state part alone), 0.05 eV for C (1%; 10 molecules; 0.03 eV in the final-state part alone) and 0.19 eV for Ta (6%; 3 molecules; 0.07 eV in the final-state part alone). In tests on Al, Cu or Ru, a line moved by 0.02 eV on average and 0.07 at most with the holes twice as far apart, at the same coverage (6 holes, in PBEsol); by 0.01 eV on average and 0.02 at most with a finer k-mesh (6 holes, in PBEsol); by 0.04 eV on average and 0.14 at most with a cutoff of 600 eV and exact projectors (6 holes, in r²SCAN). At the top of a tall species the holes' distance moved one by 0.11 eV. No thicker slab of a metal was tested. No shift of a surface species from a free molecule was checked against measurements, and such a one also has the error of the face's vacuum level. The lines are for this coverage, and include the field of the species in the other cells. In three PBEsol tests outside metals, a quarter of the coverage moved a line by 0.14 to 0.37 eV, or 14 to 27% of the species' change to the vacuum level. A line also depends on its structure: bonds 0.02 Å shorter moved one molecule's Hf 4f by 0.22 eV.", "substrate": {"about": "Its own lines are of a hole in a supercell of 128 atoms of the bulk crystal, at the slab's calculated lattice. The scales' crystals have lattices of their own, so even a pure metal's line can differ a little from the one that sets its scale.", "doubt": "Ta's levels in the clean slab's middle lie 0.8 eV higher than the bulk's, from the Fermi level in r²SCAN. So the slab is probably too thin, or too distorted, and its lines and shifts may be off by as much.", "binding_energy_eV": {"Ta 4f7/2": {"r²SCAN": 24.02, "RPBE": 23.92, "PBEsol": 23.89}, "N 1s": {"r²SCAN": 398.42, "RPBE": 398.45, "PBEsol": 398.64}}, "clean_face's_work_function_eV": {"r²SCAN": 3.28, "RPBE": 3.18, "PBEsol": 3.49}, "work_function_with_the_species_in_r²SCAN_eV": 3.26}, "lines": [{"line": "N 1s", "atom": "N1", "which_is": "N in pyridine, bonded to 2 C, and to Ta of the surface", "atoms_like_it_with_itself": 1, "bond_lengths_ang": {"C": [1.41, 1.41], "surface Ta": [2.14]}, "height_over_the_clean_face's_outermost_heavy_atom_ang": 1.5, "binding_energy_eV": {"r²SCAN": 398.34, "RPBE": 398.3, "PBEsol": 398.4}, "shifts": [{"from": "the substrate's own line", "eV": {"r²SCAN": -0.08, "RPBE": -0.15, "PBEsol": -0.24}, "initial-state_part_in_r²SCAN_eV": -1.09, "final-state_part_in_r²SCAN_eV": 1.01}, {"from": "free pyridine's N bonded to 2 C", "eV": {"r²SCAN": -2.96, "RPBE": -3.0, "PBEsol": -2.79}, "initial-state_part_in_r²SCAN_eV": -0.11, "final-state_part_in_r²SCAN_eV": -2.85}], "in_r²SCAN": {"bader_charge_without_and_with_the_hole_e": [-1.3, -1.22], "species'_gain_of_bader_electrons_with_the_hole": 0.62, "correction_for_the_hole's_images_already_included_eV": -0.01}}, {"line": "C 1s", "atom": "C2", "which_is": "C in pyridine, bonded to H and 2 C, and to Ta of the surface", "atoms_like_it_with_itself": 1, "bond_lengths_ang": {"H": [1.09], "C": [1.49, 1.49], "surface Ta": [2.32]}, "height_over_the_clean_face's_outermost_heavy_atom_ang": 1.6, "binding_energy_eV": {"r²SCAN": 284.28, "RPBE": 284.27, "PBEsol": 284.34}, "shifts": [{"from": "free pyridine's C bonded to H and 2 C (the one at 291.01 eV in r²SCAN, 1.39 and 1.39 Å from its heavy neighbours)", "eV": {"r²SCAN": -3.45, "RPBE": -3.45, "PBEsol": -3.26}, "initial-state_part_in_r²SCAN_eV": -0.89, "final-state_part_in_r²SCAN_eV": -2.56}], "in_r²SCAN": {"bader_charge_without_and_with_the_hole_e": [-0.22, -1.13], "species'_gain_of_bader_electrons_with_the_hole": 0.63, "correction_for_the_hole's_images_already_included_eV": -0.01}}, {"line": "C 1s", "atom": "C3", "which_is": "C in pyridine, bonded to H and 2 C, and to Ta of the surface", "atoms_like_it_with_itself": 2, "bond_lengths_ang": {"H": [1.09], "C": [1.37, 1.49], "surface Ta": [2.78]}, "height_over_the_clean_face's_outermost_heavy_atom_ang": 1.9, "binding_energy_eV": {"r²SCAN": 284.6, "RPBE": 284.53, "PBEsol": 284.62}, "shifts": [{"from": "free pyridine's C bonded to H and 2 C (the mean of 2 such atoms, at 290.70 eV in r²SCAN)", "eV": {"r²SCAN": -2.82, "RPBE": -2.91, "PBEsol": -2.7}, "initial-state_part_in_r²SCAN_eV": 0.07, "final-state_part_in_r²SCAN_eV": -2.89}], "in_r²SCAN": {"bader_charge_without_and_with_the_hole_e": [-0.07, -1.25], "species'_gain_of_bader_electrons_with_the_hole": 0.75, "range_of_the_like_atoms'_initial-state_shifts_from_this_one_eV": [0.0, 0.06], "correction_for_the_hole's_images_already_included_eV": -0.01}}, {"line": "C 1s", "atom": "C4", "which_is": "C in pyridine, bonded to H, C and N, and to Ta of the surface", "atoms_like_it_with_itself": 2, "bond_lengths_ang": {"H": [1.09], "C": [1.37], "N": [1.41], "surface Ta": [2.77]}, "height_over_the_clean_face's_outermost_heavy_atom_ang": 1.8, "binding_energy_eV": {"r²SCAN": 285.36, "RPBE": 285.25, "PBEsol": 285.33}, "shifts": [{"from": "free pyridine's C bonded to H, N and C", "eV": {"r²SCAN": -2.7, "RPBE": -2.78, "PBEsol": -2.58}, "initial-state_part_in_r²SCAN_eV": 0.1, "final-state_part_in_r²SCAN_eV": -2.8}], "in_r²SCAN": {"bader_charge_without_and_with_the_hole_e": [0.22, -0.9], "species'_gain_of_bader_electrons_with_the_hole": 0.76, "correction_for_the_hole's_images_already_included_eV": -0.01}}, {"line": "Ta 4f7/2", "atom": "Ta5", "which_is": "surface Ta bonded to 5 N, and to 2 C of the species", "atoms_like_it_with_itself": 2, "bond_lengths_ang": {"N": [2.19, 2.2, 2.21, 2.23, 2.33], "species C": [2.63, 2.67]}, "height_over_the_clean_face's_outermost_heavy_atom_ang": -0.6, "binding_energy_eV": {"r²SCAN": 23.91, "RPBE": 23.77, "PBEsol": 23.74}, "shifts": [{"from": "the substrate's own line", "eV": {"r²SCAN": -0.11, "RPBE": -0.15, "PBEsol": -0.15}, "initial-state_part_in_r²SCAN_eV": -0.18, "final-state_part_in_r²SCAN_eV": 0.07}], "in_r²SCAN": {"bader_charge_without_and_with_the_hole_e": [1.85, 1.35], "range_of_the_like_atoms'_initial-state_shifts_from_this_one_eV": [0.0, 0.09], "correction_for_the_hole's_images_already_included_eV": 0.0}}, {"line": "Ta 4f7/2", "atom": "Ta6", "which_is": "surface Ta bonded to 5 N, and to N of the species", "atoms_like_it_with_itself": 1, "bond_lengths_ang": {"N": [2.17, 2.21, 2.25, 2.26, 2.33], "species N": [2.14]}, "height_over_the_clean_face's_outermost_heavy_atom_ang": -0.5, "binding_energy_eV": {"r²SCAN": 24.03, "RPBE": 23.86, "PBEsol": 23.82}, "shifts": [{"from": "the substrate's own line", "eV": {"r²SCAN": 0.0, "RPBE": -0.05, "PBEsol": -0.07}, "initial-state_part_in_r²SCAN_eV": -0.1, "final-state_part_in_r²SCAN_eV": 0.1}], "in_r²SCAN": {"bader_charge_without_and_with_the_hole_e": [2.02, 1.52], "correction_for_the_hole's_images_already_included_eV": 0.0}}, {"line": "Ta 4f7/2", "atom": "Ta7", "which_is": "surface Ta bonded to 5 N, and to C of the species", "atoms_like_it_with_itself": 1, "bond_lengths_ang": {"N": [2.17, 2.21, 2.22, 2.26, 2.28], "species C": [2.32]}, "height_over_the_clean_face's_outermost_heavy_atom_ang": -0.6, "binding_energy_eV": {"r²SCAN": 23.9, "RPBE": 23.73, "PBEsol": 23.68}, "shifts": [{"from": "the substrate's own line", "eV": {"r²SCAN": -0.13, "RPBE": -0.19, "PBEsol": -0.21}, "initial-state_part_in_r²SCAN_eV": -0.19, "final-state_part_in_r²SCAN_eV": 0.06}], "in_r²SCAN": {"bader_charge_without_and_with_the_hole_e": [1.99, 1.46], "correction_for_the_hole's_images_already_included_eV": 0.0}}], "agreement_of_the_functionals": {"shifts_whose_sign_they_agree_on": 6, "shifts_whose_sign_they_disagree_on": 0, "other_shifts_within_0.1_eV_of_zero_in_one_or_more": 2, "their_mean_span": "0.15 eV, or 9% of the shifts' mean size"}, "clean_face's_top_atoms'_binding_energies_in_r²SCAN_eV": ["N bonded to 5 Ta, 0.0 Å deep: 397.65", "Ta bonded to 5 N, 0.7 Å deep: 23.85", "N bonded to 5 Ta, 0.6 Å deep: 397.33"], "structure": {"about": "In Å, with z along the outward normal. The atoms with lines are numbered, and the rest of the species and the slab's nearest atoms follow.", "cell_ang": [[12.409, 0.0, 0.0], [0.0, 12.409, 0.0], [0.0, 0.0, 18.0]], "atoms": ["N1 0.00 0.00 0.00", "C2 -2.10 2.07 0.13", "C3 -2.34 0.62 0.37", "C4 -1.34 -0.31 0.28", "Ta5 0.52 2.50 -2.10", "Ta6 0.56 -0.47 -2.01", "Ta7 -2.71 2.55 -2.06", "C -0.64 2.35 0.31", "C 0.29 1.35 0.26", "H -2.71 2.70 0.79", "H -0.33 3.33 0.66", "H 1.32 1.56 0.54", "H -1.54 -1.35 0.54", "H -3.30 0.30 0.75", "N 1.97 -2.09 -1.74", "N -4.20 1.01 -1.77", "N -1.11 1.03 -2.23", "N 0.46 2.76 -4.29", "N 1.95 4.13 -1.71", "N 2.17 1.03 -1.80", "N -4.23 4.14 -1.81", "N 0.46 -0.69 -4.26", "N -2.64 2.41 -4.31", "N -1.10 4.17 -2.08", "N -1.09 -2.12 -2.07", "Ta -2.67 -0.53 -2.14", "Ta 1.86 1.02 -4.11", "Ta 3.49 -0.60 -2.18", "Ta -5.66 2.51 -2.19", "Ta -4.05 4.14 -4.18", "Ta 3.48 2.67 -2.18", "Ta -4.29 1.05 -4.12", "Ta -0.90 1.03 -4.33", "Ta -1.29 4.11 -4.24", "Ta 2.13 4.12 -4.13", "Ta 2.13 -2.06 -4.14", "Ta -2.75 5.74 -2.18", "Ta 0.56 -3.69 -2.18"]}, "run_times": ["the ground state of a slab in VASP, in PBEsol and then RPBE and then r²SCAN (107 atoms): 1,728 s on 16 vCPUs (Intel Xeon).", "a core hole of a slab in VASP, in PBEsol and then RPBE and then r²SCAN, 7 runs (107 atoms): 1,899 to 3,487 s each on 16 vCPUs (AMD EPYC)."]}